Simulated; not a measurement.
{"title": "Br* + H* → HBr(g), at two neighbouring top atoms (C–Br and C–H) on otherwise H-covered 4H-SiC(000-1)", "sort": "recombinative desorption", "process": "epitaxy on 4H-SiC from the vapour, or its doping, pretreatment or contamination", "equation": "Br* + H* → HBr(g)", "surface": "H-covered 4H-SiC(000-1): the face that ends in C. Each dangling bond bears H, except at the reacting site. The site is two neighbouring top atoms (C and C), of which the first bears Br and the second H. In the equation, * marks a group on the surface.", "series": [{"series": "recombinative desorption, as the reaction changes (crystal: 4H-SiC; face: (000-1); cover of the other sites: H; site: two neighbouring top atoms)", "what_changes": "the reaction", "here": "Br* + H* → HBr(g), at two neighbouring top atoms (C–Br and C–H)"}, {"series": "recombinative desorption, as the face changes (reaction: Br* + H* → HBr(g); crystal: 4H-SiC; cover of the other sites: H)", "what_changes": "the face", "here": "(000-1), at two neighbouring top atoms (C–Br and C–H)"}], "method": {"slab": "The slab has 8 atomic layers, and was built at the bulk's r²SCAN+rVV10 lattice constants. Its lowest two layers are held, as is the underside's ending of H. The top's reconstruction and cover were chosen, and weren't tested against others. For this record DFT relaxed all but the 36 held atoms of the slab's 120 (Si₄₈C₄₈H₂₃Br), in a periodic cell of 10.65 by 10.65 Å at 120° (0.98 nm²) that is 25 Å high. Any DFT that went into making the slab beforehand, as for its lattice constants, was done in our DFT code, another plane-wave PAW code.", "dft": "Plane-wave PAW DFT in VASP 6.6.1, with a cutoff of 500 eV, a 2×2 mesh of k-points shifted from Γ by 0.5 and 0.5 of a step, Gaussian smearing of 0.02 eV and a dipole correction. Each gas is one molecule in a box, at the same cutoff. The PAW datasets are VASP's Br_GW, C_GW_new, H_GW and Si, whose projectors are applied in real space on slabs. Structures were converged on r²SCAN+rVV10's own forces, to 0.03 eV/Å unless a doubt says otherwise, by our optimiser, in which a learned potential only chooses the next point. Each energy is then a single point from a fresh start, with its total moment held at a whole number. Where a closed shell on a slab had orbitals that polarise easily, or a narrow gap, a start with opposed moments was tried too, and a triplet if that won, if the gap was narrow or, in r²SCAN+rVV10, if one atom had filled and empty levels close together. A molecule with a small gap was tried at other total moments. Other methods began from r²SCAN+rVV10's moments, and on a slab kept an open shell's total. The lowest state is given, and that search can miss a lower one. The values in HSE06-D3(BJ), rev-vdW-DF2 and RPBE are such single points on r²SCAN+rVV10's structures, and not those methods' own minima or saddles. RPBE has no dispersion term, so can put a state that dispersion binds, as it does a large adsorbed molecule, far too high. Short launches in RPBE start each run, seed its spins, and print the charges of r²SCAN+rVV10's orbitals, which they then hold still. Their energies and forces, of which VASP can warn, aren't used.", "search": "Paths were searched with the potential PET-MAD (PET-MAD-S 1.6, learned from r²SCAN without spin), with D3(BJ) added. From 1 choice of reacting atoms it relaxed 80 poses with the bonds half made, tried to climb from 1 of them to saddles, and drove the bonds from 10 other starts, and found 7 paths, repeats included. One of the lowest paths was then tried in DFT. Each saddle has a negative curvature in DFT, and was followed down on both sides. A lower path, or another reaction altogether, may exist.", "zero_point_terms": "They are harmonic, from the vibrations of 9 atoms at and around the reacting bonds, with all the others held. Each is for r²SCAN+rVV10's own states, and needn't suit a method whose value is between others. DFT's are from central differences of 0.03 Å, which soften the turning of an X–H, so that a free H₂'s or HF's reads up to about 200i cm⁻¹. "}, "known_errors": ["This sort of step missed our check against measurements. Against 6 measured barriers to the desorption of H₂ from Si, Ge and diamond, and of HCl and HBr from Ge, with zero-point terms added and the lowest of our mechanisms for each, r²SCAN+rVV10 was off by 0.33 eV on average (15% of their mean size), and too high in 4. On the same structures the error was 0.34 eV (15%) in HSE06-D3(BJ), 0.43 eV (19%) in rev-vdW-DF2, 0.49 eV (21%) in RPBE. Of 8 differences over 0.3 eV between those cases, r²SCAN+rVV10 had the right sign in 8, and was off by 0.63 eV (39%) on average. Most of the references rest on desorption peaks with an assumed prefactor, and are uncertain by about 15%. The largest misses, on diamond, are each for one mechanism. These checks, and any counts of repeated searches, are from calculations in our DFT code, another code. On our DFT code's structures for 81 cases, VASP's barriers and energies differed from that code's by a mean 0.016 eV in r²SCAN+rVV10 (1.4% of their mean size), by 0.009 eV or less in HSE06-D3(BJ) and RPBE (under 1%), and by 0.031 eV in rev-vdW-DF2 (3%). In the 38 quickest of 64 cases that were repeated whole, r²SCAN+rVV10's values differed by a median 0.013 eV (1%). But three of those searches ended with another path or site, and had values up to fourfold, or 1.5 eV, apart.", "In 94 random steps of this kind, a second search with two to four times the tries found a path more than 0.1 eV lower, or one with no barrier, in 6, where barriers averaged 1.0 eV. Six slower ones hadn't ended, and neither search can find a mechanism that wasn't among its routes.", "In our DFT code, a finer k-mesh moved barriers and reaction energies by under 0.01 eV on average (under 1%), and by 0.17 eV at most.", "Energies are electronic ones, extrapolated to no smearing, with no zero-point, thermal or entropy terms and no spin–orbit coupling. They hold for this slab and coverage, and the slab's size wasn't varied for this case."], "doubts": ["Some of these results are doubtful; see the notes after them."], "reacting_bonds": {"site_and_mechanism": "the two groups join and leave", "bonds_to_form": ["Br120–H119"], "bonds_to_break": ["C1–H119"], "bonds_free_to_break_or_stay": ["C6–Br120"]}, "outcome": "One saddle was found on the path.", "values": [{"quantity": "barrier", "definition": "The energy of the saddle less that of the surface before the step.", "eV": null, "withheld_because": ["The single point of the saddle, whose energy is the one used, lies 0.61 eV below the run that made its structure, so the two are probably in different electronic states."]}, {"quantity": "reverse barrier", "definition": "The energy of the saddle less that of the path's end.", "eV": null, "withheld_because": ["The single point of the saddle, whose energy is the one used, lies 0.61 eV below the run that made its structure, so the two are probably in different electronic states."]}, {"quantity": "largest rise", "definition": "Each method's own largest rise from one state to a later one, between the reactants and the products, among the states that it calculated. In r²SCAN+rVV10 it's from the surface before the step to the products apart. In RPBE it would rest on a faulty state, and is left out.", "eV": null, "withheld_because": ["The single point of the saddle, whose energy is the one used, lies 0.61 eV below the run that made its structure, so the two are probably in different electronic states."]}, {"quantity": "reaction energy", "definition": "The energy of the products apart less that of the surface before the step. It's negative where the step releases energy. The surface after is the lowest of 2 relaxed forms.", "eV": {"r²SCAN+rVV10": 3.66, "HSE06-D3(BJ)": 3.94, "rev-vdW-DF2": 3.84, "RPBE": 3.11}, "agreement": "The slab's 3 methods with dispersion agree on the sign, and span 0.28 eV, or 8% of r²SCAN+rVV10's value. RPBE, without dispersion, has the same sign as r²SCAN+rVV10.", "zero_point_term_to_add_eV": {"r²SCAN+rVV10": -0.17}}, {"quantity": "reaction energy before anything leaves", "definition": "The energy of the path's end less that of the surface before the step.", "eV": {"r²SCAN+rVV10": 3.4, "HSE06-D3(BJ)": 3.61, "rev-vdW-DF2": 3.55, "RPBE": 3.18}, "agreement": "The slab's 3 methods with dispersion agree on the sign, and span 0.21 eV, or 6% of r²SCAN+rVV10's value. RPBE, without dispersion, has the same sign as r²SCAN+rVV10.", "zero_point_term_to_add_eV": {"r²SCAN+rVV10": -0.14}}, {"quantity": "desorption energy of what leaves", "definition": "The energy of the products apart less that of the path's end. It includes the surface's relaxation afterwards, and no barrier to it was searched for.", "eV": {"r²SCAN+rVV10": 0.26, "HSE06-D3(BJ)": 0.33, "rev-vdW-DF2": 0.29, "RPBE": -0.07}, "agreement": "The slab's 3 methods with dispersion agree on the sign, and span 0.07 eV, or 27% of r²SCAN+rVV10's value. RPBE, without dispersion, has the opposite sign to r²SCAN+rVV10.", "zero_point_term_to_add_eV": {"r²SCAN+rVV10": -0.03}}], "notes": ["No rate is given, since the barrier or the vibrations that were calculated don't support one.", "HSE06-D3(BJ)'s exact exchange is on VASP's coarser grid (PRECFOCK = Fast). "], "states": {"about": "All of these are r²SCAN+rVV10's, unless a key names another method. An atom's number is its place in the cell, and a bonded neighbour is any atom within about 1.3 times the sum of the covalent radii, which at a saddle can be a mere contact. Energies count from the surface before the step, with any arriving gas far away. An imaginary wavenumber is from DFT's curvature along a direction that the optimiser's model gave, so its size is roughly a lower limit. Stiff vibrations are the harmonic ones above 1300 cm⁻¹, of the atoms around the reacting bonds alone. An atom's moment is that within its Voronoi cell. A slab's gap and edges are those of the whole thin slab at its k-points, surface states and underside included, so they aren't the material's own. Those points omit Γ, so they can overstate even the slab's gap, and serve only to compare states. Where a molecule has no bound empty level, its LUMO is a state of its box. The dipole is the whole cell's, and is positive where its positive end is on top. Bader's charges are from VASP's smooth valence density, in basins that critic2 found, and in tests lay up to 0.23 e from those of our DFT code (about 6% of Si's, and 10% of H's). ", "in_order": [{"state": "the surface before the step", "is": "a minimum", "energy_eV": 0.0, "lengths_Å": {"Br120–H119": 3.19, "C1–H119": 1.1, "C6–Br120": 2.0}, "stiff_vibrations_per_cm": [3004], "bonded_neighbours_Å": {"C1": "H119 1.10, Si16 1.86, Si13 1.87, Si23 1.87", "C6": "Si20 1.89, Si17 1.89, Si16 1.89, Br120 2.00", "H119": "C1 1.10", "Br120": "C6 2.00"}, "bader_charges_e": {"C1": -2.12, "C6": -1.96, "H119": 0.03, "Br120": -0.22}, "gap_eV": {"r²SCAN+rVV10": 3.02, "HSE06-D3(BJ)": 3.66}, "band_edges_from_the_vacuum_eV": {"r²SCAN+rVV10": {"highest_filled": -4.65, "lowest_empty": -1.63}, "HSE06-D3(BJ)": {"highest_filled": -5.01, "lowest_empty": -1.35}}, "dipole_e_Å": 0.86}, {"state": "the path's start", "is": "a minimum", "energy_eV": 0.0, "lengths_Å": {"Br120–H119": 3.2, "C1–H119": 1.1, "C6–Br120": 2.0}}, {"state": "the saddle", "is": "a saddle", "lengths_Å": {"Br120–H119": 1.42, "C1–H119": 3.14, "C6–Br120": 3.42}, "angles_deg": {"C1–H119–Br120": 91, "C6–Br120–H119": 119}, "imaginary_wavenumber_per_cm": 246, "stiff_vibrations_per_cm": [2639], "bonded_neighbours_Å": {"C1": "Si16 1.81, Si23 1.82, Si13 1.83", "C6": "Si16 1.82, Si20 1.82, Si17 1.83", "H119": "Br120 1.42", "Br120": "H119 1.42"}, "bader_charges_e": {"C1": -2.26, "C6": -2.25, "H119": 0.13, "Br120": -0.12}, "moments_muB": {"cell": 0.0, "C6": 0.7, "C1": -0.68}, "gap_eV": {"r²SCAN+rVV10": 1.12, "HSE06-D3(BJ)": 1.74}, "dipole_e_Å": 1.06}, {"state": "the path's end", "is": "a minimum", "energy_eV": 3.4, "lengths_Å": {"Br120–H119": 1.43, "C1–H119": 5.26, "C6–Br120": 3.01}, "stiff_vibrations_per_cm": [2535], "bonded_neighbours_Å": {"C1": "Si16 1.84, Si23 1.84, Si13 1.84", "C6": "Si16 1.84, Si20 1.84, Si17 1.84", "H119": "Br120 1.43", "Br120": "H119 1.43"}, "bader_charges_e": {"C1": -2.21, "C6": -2.2, "H119": 0.11, "Br120": -0.14}, "moments_muB": {"cell": 2.0, "C1": 0.74, "C6": 0.7}, "gap_eV": {"r²SCAN+rVV10": 1.14, "HSE06-D3(BJ)": 1.75}, "dipole_e_Å": 1.09}, {"state": "the surface after the step", "is": "a minimum", "bonded_neighbours_Å": {"C1": "Si16 1.84, Si23 1.84, Si13 1.84", "C6": "Si16 1.84, Si20 1.84, Si17 1.84"}, "bader_charges_e": {"C1": -2.21, "C6": -2.21}, "moments_muB": {"cell": 2.0, "C1": 0.74, "C6": 0.74}, "gap_eV": {"r²SCAN+rVV10": 1.24, "HSE06-D3(BJ)": 1.88}, "band_edges_from_the_vacuum_eV": {"r²SCAN+rVV10": {"highest_filled": -4.39, "lowest_empty": -3.15}, "HSE06-D3(BJ)": {"highest_filled": -4.75, "lowest_empty": -2.88}}, "dipole_e_Å": 0.99}, {"state": "the leaving gas", "is": "a molecule of HBr", "lengths_Å": {"Br120–H119": 1.42}, "stiff_vibrations_per_cm": [2650], "bonded_neighbours_Å": {"H119": "Br120 1.42", "Br120": "H119 1.42"}, "bader_charges_e": {"H119": 0.13, "Br120": -0.13}, "homo_lumo_gap_eV": {"r²SCAN+rVV10": 6.77, "HSE06-D3(BJ)": 7.31}}]}, "structures": {"about": "Positions in Å of the reacting groups and the atoms that hold them, with the vacuum along +z. The slab is periodic in its plane, so two bonded atoms may be printed a cell apart. The minima and saddles are r²SCAN+rVV10's.", "the path's start": "C1 3.55 0.00 15.64; C6 3.55 3.08 15.61; Si13 1.77 0.00 15.05; Si16 4.45 1.52 15.04; Si17 1.75 3.08 15.04; Si20 4.45 4.63 15.04; Si23 4.44 -1.54 15.05; H119 3.55 0.00 16.74; Br120 3.55 3.08 17.62", "the saddle": "C1 3.57 -0.02 15.49; C6 3.57 3.09 15.46; Si13 1.79 0.00 15.05; Si16 4.45 1.53 15.15; Si17 1.79 3.07 15.04; Si20 4.45 4.62 15.04; Si23 4.45 -1.54 15.04; H119 3.45 0.19 18.62; Br120 3.49 1.61 18.54", "the path's end": "C1 3.55 -0.01 15.50; C6 3.55 3.08 15.48; Si13 1.76 0.00 15.05; Si16 4.45 1.53 15.06; Si17 1.76 3.07 15.05; Si20 4.45 4.63 15.04; Si23 4.45 -1.55 15.05; H119 3.51 2.84 19.92; Br120 3.52 2.92 18.49"}, "notes_on_the_results": {"doubts": ["A lower electronic state turned up at the path's end, and was relaxed there. The path itself was followed in a higher one.", "The total spin changes between the saddle and the path's end. The crossing between the spin states wasn't calculated, and may lie higher or slow the step.", "At the saddle none of the step's own bonds is clearly forming or breaking: each is either well beyond a bond's length or little changed by the unstable mode, in which H119 moves most. So it's either a very loose saddle or that of another motion on the way, such as a group's turning. Values that rest on it are this path's, and a better path may lie lower."]}, "run_times": ["relaxations with the learned potential PET-MAD and D3(BJ) (120 atoms): 24 s on 8 vCPUs (AMD EPYC).", "search for the step's paths with the learned potential PET-MAD and D3(BJ) (120 atoms): 2,406 s on 16 vCPUs (AMD EPYC).", "r²SCAN+rVV10 relaxation in VASP, with the learned potential PET-MAD choosing the steps, 5 runs (118 to 120 atoms): 653 to 2,364 s each on 32 vCPUs (AMD EPYC, Intel Xeon).", "r²SCAN+rVV10 single point in VASP, after a rough start in RPBE, 9 runs (118 to 120 atoms): 286 to 2,710 s each on 32 vCPUs (AMD EPYC, Intel Xeon).", "r²SCAN+rVV10 search for saddles and their ends in VASP, with the learned potential PET-MAD choosing the steps, 2 runs (120 atoms): 12,425 to 86,793 s each on 32 vCPUs (AMD EPYC).", "r²SCAN+rVV10 relaxation of a molecule in VASP, with the learned potential PET-MAD choosing the steps (2 atoms): 62 s on 8 vCPUs (AMD EPYC).", "r²SCAN+rVV10 single point of a molecule in VASP, after a rough start in RPBE (2 atoms): 102 s on 8 vCPUs (AMD EPYC).", "rev-vdW-DF2 single point of a molecule in VASP, after a rough start in RPBE (2 atoms): 34 s on 8 vCPUs (AMD EPYC).", "RPBE single point of a molecule in VASP, after a rough start in RPBE (2 atoms): 15 s on 8 vCPUs (AMD EPYC).", "HSE06-D3(BJ) single point of a molecule in VASP, after a rough start in RPBE (2 atoms): 21 s on 8 vCPUs (AMD EPYC).", "rev-vdW-DF2 single point in VASP, after a rough start in RPBE (120 atoms): 670 s on 16 vCPUs (AMD EPYC).", "RPBE single point in VASP, after a rough start in RPBE (120 atoms): 596 s on 16 vCPUs (AMD EPYC).", "HSE06-D3(BJ) single point in VASP, after a rough start in RPBE, 4 runs (118 to 120 atoms): 1,719 to 4,802 s each on 32 vCPUs (AMD EPYC, Intel Xeon).", "rev-vdW-DF2 single point in VASP, after a rough start in RPBE, 3 runs (118 to 120 atoms): 305 to 404 s each on 32 vCPUs (AMD EPYC).", "RPBE single point in VASP, after a rough start in RPBE, 3 runs (118 to 120 atoms): 340 to 354 s each on 32 vCPUs (AMD EPYC, Intel Xeon).", "r²SCAN+rVV10 force constants by finite differences in VASP, 4 runs (118 to 120 atoms): 5,083 to 10,253 s each on 32 vCPUs (AMD EPYC, Intel Xeon).", "r²SCAN+rVV10 force constants by finite differences in VASP (2 atoms): 194 s on 8 vCPUs (AMD EPYC)."]}